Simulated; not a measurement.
{"formula": "Cu2CdSiTe2Se2", "space_group": "Fmm2", "property": "dielectric response", "method": {"name": "r²SCAN perturbation theory for the field, and r²SCAN+rVV10 finite displacements for the vibrations, at 0 K", "program": "dft"}, "notes": ["In our tests on crystals that have gaps under 1.5 eV and no Pb or Bi, the electronic permittivity was up to 40% off.", "Our six compounds of Cu had electronic permittivities 15 to 38% too high.", "The indices and the reflectance, at normal incidence, hold well below the gap and above the vibrations, and the polarisability is by Clausius and Mossotti's relation. A single permittivity is a mean over directions, and the single index and the reflectance follow from the mean electronic permittivity. The principal indices are listed lowest first, and the birefringence is their spread.", "Tensors have x along a and y in the plane of a and b, and a Born tensor is that of the atom at its site's listed position, with a row for each direction of the field.", "The listed frequencies are harmonic, at Γ and transverse, with each degenerate set given once. Stability away from Γ wasn't calculated.", "The static permittivity is for a cell that keeps its shape, so it leaves out any part from a piezoelectric strain.", "The values leave out spin–orbit coupling.", "The remaining notes are on the crystal's structure and ground state.", "r²SCAN+rVV10 puts Cu's and Ag's filled d levels too high, so such a compound's gap is typically 0.6 to 1.1 eV too narrow, and can close."], "caution": "Some of these results are doubtful; see the notes after them.", "structure": {"cell": {"a": 8.347, "b": 8.419, "c": 11.27}, "sites": [["Cu", "8b", 0.25, 0.25, 0], ["Cd", "4a", 0, 0, 0.2271], ["Si", "4a", 0, 0, 0.7296], ["Te", "8c", 0, 0.2308, 0.8715], ["Se", "8d", 0.2215, 0, 0.6047]], "relaxed_in": "r²SCAN+rVV10", "starting_structure": "a calculated one from the Open Quantum Materials Database"}, "values": {"static_permittivity": 12.1, "electronic_permittivity": 9.74, "ionic_permittivity": 2.39, "refractive_index": 3.12, "principal_refractive_indices": [3.045, 3.157, 3.159], "birefringence": 0.114, "reflectance_below_the_gap": 0.265, "electronic_polarisability_Å3_per_formula_unit": 35.2, "static_permittivity_tensor": [[12.4, 0, 0], [0, 12.5, 0], [0, 0, 11.5]], "electronic_permittivity_tensor": [[9.27, 0, 0], [0, 9.98, 0], [0, 0, 9.97]], "born_charges_e": [{"site": "Cu", "mean": 0.88, "tensor": [[0.81, 0.19, 0], [-0.17, 1.03, 0], [0, 0, 0.8]]}, {"site": "Cd", "mean": 2.39, "tensor": [[2.74, 0, 0], [0, 2.57, 0], [0, 0, 1.86]]}, {"site": "Si", "mean": 2.47, "tensor": [[2.54, 0, 0], [0, 2.2, 0], [0, 0, 2.65]]}, {"site": "Te", "mean": -1.38, "tensor": [[-0.68, 0, 0], [0, -2.02, 0.09], [0, -0.11, -1.45]]}, {"site": "Se", "mean": -1.92, "tensor": [[-2.77, 0, 0.26], [0, -1.39, 0], [0.26, 0, -1.61]]}], "infrared_active_frequencies_cm-1": [41, 41, 70, 87, 92, 141, 141, 143, 152, 169, 174, 175, 180, 189, 189, 346, 355, 382], "permittivity_that_each_adds": [0.13, 0.15, 0.06, 0.02, 0.08, 0.48, 0.13, 0.32, 0.04, 0.06, 0.1, 0.09, 0.02, 0.13, 0.02, 0.15, 0.23, 0.18], "other_optical_frequencies_cm-1": [64, 154, 188], "highest_polar_longitudinal_frequency_cm-1": 392}, "ground_state": {"method": "r²SCAN+rVV10", "program": "dft", "energy_above_hull_meV_per_atom": 32, "magnetic_order": "none"}, "notes_on_the_results": {"notes": ["The least direct gap is only 0.58 eV in r²SCAN+rVV10, whose gaps are usually too narrow, so the electronic permittivity and the figures that grow with it may be too large. In our tests r²SCAN's ε∞ was 7% above measurement in GaAs, but 29% in Cu₂O, whose band edge has d states.", "Of the 2.39 that the ions add to the mean permittivity, 0.48 comes from the vibration at 141 cm⁻¹ (kinetic energy 35% Se, 33% Cd and 29% Cu), 0.32 from that at 143 cm⁻¹ (44% Cd, 30% Cu and 24% Te) and 0.23 from that at 355 cm⁻¹ (82% Si and 18% Se). The lowest vibration that adds 0.1 or more is at 41 cm⁻¹ (42% Cd, 20% Te, 19% Se and 18% Cu), and adds 0.13. The polar vibrations' mean frequency, weighted by what each adds and taken over inverse squares, is 97 cm⁻¹.", "The lowest optical vibration's kinetic energy is 42% Cd, 20% Te, 19% Se and 18% Cu, and the highest one's 87% Si."], "on_the_method": {"known_error": "In our tests against measurements, in r²SCAN, electronic permittivities over 5, in transition metals' compounds, were typically 16% too high (12 crystals), and static ones under 20 in those compounds were 13% off (10, mostly measured at room temperature)."}}, "run_times": {"this_property": ["r²SCAN+rVV10 finite-difference Γ-point phonons with their ground state (8 atoms, 200 k-points): 2.5 min on 16 vCPUs (AMD EPYC).", "r²SCAN DFPT permittivity and Born charges with their ground state (8 atoms, 200 k-points, further k-points of its own for the field's response): 70 s on 16 vCPUs (AMD EPYC).", "Together these used 59 vCPU-minutes."]}}